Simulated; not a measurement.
{"formula": "TiPt3", "space_group": "Pm-3m", "property": "vacancy", "of": {"defect": "Pt vacancy", "charge": 0}, "method": {"name": "r²SCAN supercell, relaxed in a fixed cell", "program": "dft", "known_error": "In 25 pure metals the vacancy's energy was 0.3 eV from the measured one on average and up to 1.1 eV off; no alloy or metallic compound was checked, and of magnetic compounds only two oxides, whose O vacancies were 0.3 and 0.9 eV too high."}, "notes": ["It is in a supercell of 48 atoms that repeats every 9.6 Å.", "In the compound the chemical potential of Pt is at most its element's, and wherever it is lower, the vacancy costs less by as much.", "The values leave out spin–orbit coupling."], "structure": {"cell": {"a": 3.921}, "sites": [["Ti", "1a", 0, 0, 0], ["Pt", "3c", 0, 0.5, 0.5]], "relaxed_in": "r²SCAN", "starting_structure": "a measured one from the Crystallography Open Database"}, "values": {"formation_energy_with_its_atom_put_in_its_element_eV": 1.92, "the_same_with_no_atom_moved_eV": 2.15, "element_as": "fcc Pt (space group Fm-3m)", "change_of_net_moment_muB": 0.0}, "ground_state": {"method": "r²SCAN", "program": "dft", "energy_above_hull_meV_per_atom": 0, "magnetic_order": "none"}, "notes_on_the_results": {"notes": ["Relaxing moves the nearest atoms: 4 Ti by 0.08 Å inwards on average; 8 Pt by 0.05 Å inwards on average.", "A learned potential (PET-OMat) gave DFT its first guess, and found no other low minimum by pushing the atoms around this vacancy."]}, "run_times": {"this_property": ["The learned potential PET-OMat, relaxations of a supercell with a vacancy (47 atoms, 1 defect position): 20 s on 16 vCPUs (AMD EPYC).", "r²SCAN relaxation in a fixed cell, 2 runs (3×3×3 k-mesh, 4 steps): 2.9 min (48 atoms) and 3.0 min (47 atoms) on 16 vCPUs (AMD EPYC).", "r²SCAN single point, 4 runs (47 atoms): from 27 s (3×3×3 k-mesh) to 12 min (6×6×6 k-mesh) on 16 vCPUs (AMD EPYC), summing to 19 min.", "r²SCAN single point, 2 runs (4 atoms): 8 s (324 k-points) and 42 s (2,592 k-points) on 4 vCPUs (Intel Xeon).", "Together these used 6.8 vCPU-hours.", "Its runs, timed or not, include those on the perfect crystal, but not any shared ones behind its element's energy."]}}